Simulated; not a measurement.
{"formula": "Ag5TeO4", "space_group": "C2/m", "property": "relaxed structure and formation energy", "method": {"name": "r²SCAN", "program": "dft", "known_error": "On oxides and halides in our tests, it missed measured formation enthalpies by 0.07 eV per atom and volumes by 1% on average. Its competing phases and elements may have used any of our builds. Put on one zero, their energies agreed within 0.13 meV per atom in nine of ten, but about one magnetic run in fifty ended in another state."}, "notes": ["A learned potential took the relaxation's first steps, and DFT finished it. No distortion of lower symmetry was looked for, except any that an order of spins or orbitals brings, so the crystal may be unstable against one.", "The values with spin–orbit coupling rest on a further run, with no atom moved. All the others leave it out.", "The hull is built from a list of measured and predicted phases of these elements, in the same method. Most of those were relaxed by a learned potential and then loosely by DFT, which in a few left the potential's cell as it was.", "In our tests the cohesive energies of 22 transition metals missed by 0.4 eV per atom on average, and a compound carries its elements' errors in proportion.", "The states at the Fermi level are averaged over about 0.1 eV.", "A label such as Ag1 counts that element's sites, in the structure's order.", "The formation energy is relative to fcc Ag, trigonal Te and O₂ molecules.", "Our list of phases has no other structure of this formula, so none was compared."], "structure": {"cell": {"a": 12.357, "b": 3.069, "c": 7.986, "beta": 103.69}, "sites": [["Ag", "2a", 0, 0, 0], ["Ag", "4i", 0.3127, 0, 0.7318], ["Ag", "4i", 0.3316, 0, 0.0944], ["Te", "2c", 0, 0, 0.5], ["O", "4i", 0.1488, 0, 0.4916], ["O", "4i", 0.4734, 0, 0.3315]], "relaxed_in": "r²SCAN", "before_relaxation": {"source": "a calculated one from the Alexandria database", "space_group": "C2/m", "cell": {"a": 12.641, "b": 3.114, "c": 8.054, "beta": 103.51}, "sites": [["Ag", "2a", 0, 0, 0], ["Ag", "4i", 0.3119, 0, 0.7285], ["Ag", "4i", 0.3315, 0, 0.0948], ["Te", "2c", 0, 0, 0.5], ["O", "4i", 0.1484, 0, 0.4903], ["O", "4i", 0.4733, 0, 0.3295]]}}, "values": {"formation_energy_eV_per_atom": -0.405, "energy_above_hull_meV_per_atom": 83, "cohesive_energy_eV_per_atom": 3.2, "band_gap_eV": 0.0, "states_at_fermi_level_per_eV_per_atom": 0.1, "unenhanced_sommerfeld_coefficient_mJ_per_K2_per_mol_of_atoms": 0.22, "density_g_per_cm3": 8.25, "volume_Å3_per_atom": 14.71, "magnetic_order": "none", "formation_energy_with_spin_orbit_eV_per_atom": -0.397, "band_gap_with_spin_orbit_eV": 0.0, "states_at_fermi_level_with_spin_orbit_per_eV_per_atom": 0.1, "dimensions_of_bonding": 3, "is_polar": false, "nearest_neighbours_Å": {"Te–O": 1.86, "Ag–O": 2.26, "Ag–Ag": 2.69}, "neighbours": {"Ag1": "10 Ag (4 at 2.83, 2 at 3.07 and 4 at 3.15 Å)", "Ag2": "4 O (1 at 2.44, 2 at 2.48 and 1 at 2.81 Å) and 7 Ag at 2.85 to 3.15 Å", "Ag3": "1 O at 2.26 Å and 9 Ag at 2.69 to 3.07 Å", "Te": "6 O (2 at 1.86 and 4 at 2.02 Å) [TeO₆ octahedron, angles 81 to 99°]", "O1": "1 Te at 1.86 Å and 3 Ag (1 at 2.44 and 2 at 2.48 Å)", "O2": "2 Te at 2.02 Å (99° apart) and 2 Ag at 2.26 and 2.81 Å"}, "lowest_mixture_of_other_formulas": [{"formula": "Ag13O6Te", "space_group": "Fm-3c", "share_of_atoms": 0.667, "formation_energy_eV_per_atom": -0.331, "structure_is_by_analogy": true}, {"formula": "AgTeO3", "space_group": "P2_1/c", "share_of_atoms": 0.333, "formation_energy_eV_per_atom": -0.803, "structure_is_from": "the Materials Project"}], "energy_above_that_mixture_meV_per_atom": 83}, "notes_on_the_results": {"notes": ["Through its 4 O, Ag2 shares edges with 2 Ag and 2 Te, and corners with 3 Ag (Ag–O–Ag 76 to 115°) and 1 Te. Through its 1 O, Ag3 shares corners with 1 Ag (Ag–O–Ag 115°) and 2 Te. Through its 6 O, Te shares edges with 4 Ag and 2 Te, and corners with 6 Ag.", "No lower state came from starting with parallel spins."]}, "run_times": {"relaxation_and_ground_state": ["The learned potential PET-MAD, first guess at the structure, which DFT may not use (10 atoms): 13 s on 4 vCPUs (AMD EPYC).", "r²SCAN single point, 2 runs (10 atoms): 8 s (240 k-points, light settings) and 9 s (60 k-points, spin-polarised) on 4 vCPUs (AMD EPYC).", "r²SCAN single point, 3 runs (10 atoms): from 8 s (240 k-points, spin-polarised, light settings) to 14 s (768 k-points) on 16 vCPUs, summing to 36 s.", "r²SCAN relaxation, 2 runs (10 atoms): 13 s (288 k-points, 6 steps) and 26 s (768 k-points, 5 steps) on 16 vCPUs (AMD EPYC).", "r²SCAN single point with band energies (10 atoms, 375 k-points, bands at 447 k-points): 21 s on 16 vCPUs (AMD EPYC).", "r²SCAN single point with density of states (10 atoms, 144 k-points, 1,152-point k-mesh for the density of states): 9 s on 16 vCPUs (AMD EPYC).", "r²SCAN+SOC single point with density of states (10 atoms, 144 k-points, 1,152-point k-mesh for the density of states): 37 s on 16 vCPUs (AMD EPYC).", "Together these used 40 vCPU-minutes."]}}